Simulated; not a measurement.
{"formula": "Sr2Pt4Si2As", "space_group": "I-4m2", "property": "electric field gradients and quadrupole couplings", "method": {"name": "r²SCAN", "program": "dft", "known_error": "In our tests on 74 crystals, 83 quadrupole couplings of various elements lay typically 10% from the measured ones, and within 25% four times in five, though small ones can be far off."}, "notes": ["The gradients are for atoms at rest. Vzz is the tensor's principal value of largest size. A coupling is the size of eQVzz/h, for the isotope's tabulated quadrupole moment Q (Stone, IAEA, INDC(NDS)-0833, 2021). A site's number counts its element's sites in the structure's order.", "Spin–orbit coupling is left out, which can move the gradients at and beside Pt. In our tests it moved some heavy elements' by next to nothing, and Bi's in Bi₂Se₃ by over half."], "caution": "Some of these results are doubtful; see the notes after them.", "structure": {"cell": {"a": 4.224, "c": 20.053}, "sites": [["Sr", "4e", 0, 0, 0.1314], ["Pt", "4e", 0, 0, 0.3143], ["Pt", "4f", 0, 0.5, 0.5031], ["Si", "4e", 0, 0, 0.4298], ["As", "2c", 0, 0.5, 0.25]], "relaxed_in": "r²SCAN", "starting_structure": "a calculated one, made by putting other elements into a structure from the Materials Project or the Crystallography Open Database and relaxing it with the learned potential PET-OMat"}, "values": {"sites": {"Sr": {"Vzz_1e21_V_per_m2": -1.96, "asymmetry": 0.95, "isotope": "87Sr", "quadrupole_coupling_size_MHz": 14.4, "highest_NQR_line_MHz": 2.22}, "Pt1": {"Vzz_1e21_V_per_m2": null}, "Pt2": {"Vzz_1e21_V_per_m2": null}, "Si": {"Vzz_1e21_V_per_m2": -1.56, "asymmetry": 0.53}, "As": {"Vzz_1e21_V_per_m2": 5.85, "asymmetry": 0.0, "Vzz_axis": "along c", "isotope": "75As", "quadrupole_coupling_size_MHz": 44.0, "highest_NQR_line_MHz": 22.0}}}, "ground_state": {"method": "r²SCAN", "program": "dft", "energy_above_hull_meV_per_atom": 60, "magnetic_order": "none"}, "notes_on_the_results": {"notes": ["In 10²¹ V/m², Vzz comes out as +35.3 (asymmetry 0.48) at Pt1 and +7.94 (asymmetry 0.08) at Pt2. That isn't given as a value, since it's what is left of large parts that cancel, on which our codes have disagreed.", "By Löwdin's projections, As's p orbital along the axis of Vzz holds 1.17 electrons, and the two across it 1.28 each on average. These counts move charge from anions to cations, so they compare only between sites with like neighbours, and to about 0.03 electron. In our tests an imbalance of under 0.2 electron followed the gradient poorly.", "At Sr and Si, a coarser mesh of k-points may change the gradient by up to a quarter, or by 0.04 × 10²¹ V/m² where it is small.", "Where the asymmetry is near 1, Vzz's sign and axis say little."]}, "run_times": {"this_property": ["r²SCAN single point with electric field gradients (9 atoms, 2,304 k-points): 24 s on 16 vCPUs (AMD EPYC).", "r²SCAN single point with electric field gradients (9 atoms, 1,125 k-points): 39 s on 4 vCPUs (AMD EPYC).", "r²SCAN single point (9 atoms, 576 k-points): 39 s on 4 vCPUs (AMD EPYC).", "Together these used 12 vCPU-minutes."]}}